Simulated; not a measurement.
{"formula": "AgPtBr2F4", "space_group": "C2/m", "property": "electric field gradients and quadrupole couplings", "method": {"name": "r²SCAN", "program": "dft", "known_error": "In our tests on 74 crystals, 83 quadrupole couplings of various elements lay typically 10% from the measured ones, and within 25% four times in five, though small ones can be far off."}, "notes": ["The gradients are for atoms at rest. Vzz is the tensor's principal value of largest size. A coupling is the size of eQVzz/h, for the isotope's tabulated quadrupole moment Q (Stone, IAEA, INDC(NDS)-0833, 2021).", "Spin–orbit coupling is left out, which can move the gradients at and beside Pt. In our tests it moved some heavy elements' by next to nothing, and Bi's in Bi₂Se₃ by over half."], "caution": "Some of these results are doubtful; see the notes after them.", "structure": {"cell": {"a": 9.854, "b": 6.213, "c": 5.298, "beta": 118.28}, "sites": [["Ag", "2a", 0, 0, 0], ["Pt", "2d", 0, 0.5, 0.5], ["Br", "4i", 0.2588, 0, 0.5248], ["F", "8j", 0.0806, 0.2749, 0.7919]], "relaxed_in": "r²SCAN", "starting_structure": "a calculated one, made by putting other elements into a structure from the Materials Project or the Crystallography Open Database and relaxing it with the learned potential PET-OMat"}, "values": {"sites": {"Ag": {"Vzz_1e21_V_per_m2": 5.6, "asymmetry": 0.13}, "Pt": {"Vzz_1e21_V_per_m2": null}, "Br": {"Vzz_1e21_V_per_m2": -34.5, "asymmetry": 0.8, "Vzz_axis": "at 86° to its shortest bond (to Pt)", "isotope": "79Br", "quadrupole_coupling_size_MHz": 258, "highest_NQR_line_MHz": 142}, "F": {"Vzz_1e21_V_per_m2": 23.3, "asymmetry": 0.08}}}, "ground_state": {"method": "r²SCAN", "program": "dft", "energy_above_hull_meV_per_atom": 24, "magnetic_order": "none"}, "notes_on_the_results": {"notes": ["In 10²¹ V/m², Vzz comes out as +11.8 (asymmetry 0.60) at Pt. That isn't given as a value, since it's what is left of large parts that cancel, on which our codes have disagreed.", "By Löwdin's projections, Br's p orbital along the axis of Vzz holds 1.87 electrons, and the two across it 1.58 each on average. These counts move charge from anions to cations, so they compare only between sites with like neighbours, and to about 0.03 electron. In our tests such counts followed large changes of a gradient, but not always those of about 10%.", "At Ag and F, a coarser mesh of k-points may change the gradient by up to a quarter, or by 0.04 × 10²¹ V/m² where it is small.", "Where the asymmetry is near 1, Vzz's sign and axis say little.", "The remaining notes are on the crystal's structure and ground state.", "The crystal's relaxation began in space group P-1 with 8 atoms in the primitive cell, and ended within 0.03 Å of the higher symmetry of space group C2/m.", "In our runs, under 1% of the halogen-rich crystals that began from a measured structure were metals without moments. So the real crystal may distort, split its valences or take moments, and have a gap, though HSE06 seldom opened one in such a metal's own structure."]}, "run_times": {"this_property": ["r²SCAN single point with electric field gradients, 2 runs (8 atoms): 31 s (1,320 k-points) and 81 s (2,912 k-points) on 16 vCPUs (Intel Xeon).", "r²SCAN single point (8 atoms, 640 k-points): 10 s on 16 vCPUs (AMD EPYC).", "Together these used 33 vCPU-minutes."]}}